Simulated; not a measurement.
{"formula": "CrNb2Se4", "space_group": "C2/m", "property": "band gap", "method": {"name": "HSE06, without phonons or spin–orbit coupling", "program": "dft", "known_error": "In our tests HSE06 left no gap in two magnets that are measured to have one of about 1 eV or more."}, "notes": ["The calculation keeps the crystal's symmetry, so it could miss a gap that needs orbitals or charges to order, or atoms to pair.", "The remaining notes are on the crystal's structure and ground state.", "Without a U, r²SCAN can turn an insulating sulfide or selenide with moments into a metal, as r²SCAN did GaV₄S₈ in our tests, though most such metals had no gap in HSE06 either.", "r²SCAN can give a metal moments that are too large, or that the real one lacks, and can choose the wrong order.", "r²SCAN puts the magnetic metals Cr, Fe and Co too low in energy beside many of their compounds, so this crystal's energy above the hull may be too high."], "structure": {"cell": {"a": 13.764, "b": 3.517, "c": 6.364, "beta": 115.2}, "sites": [["Cr", "2a", 0, 0, 0], ["Nb", "4i", 0.2568, 0, 0.3232], ["Se", "4i", 0.1022, 0, 0.4501], ["Se", "4i", 0.3635, 0, 0.0197]], "relaxed_in": "r²SCAN", "starting_structure": "a measured one from the Crystallography Open Database"}, "values": {"band_gap_eV": 0.0}, "ground_state": {"method": "r²SCAN", "program": "dft", "energy_above_hull_meV_per_atom": 19, "band_gap_eV": 0.0, "magnetic_order": "antiferromagnetic"}, "run_times": {"this_property": ["HSE06 single point with band energies, 2 runs (14 atoms, 54 k-points, bands at 8 k-points, spin-polarised): 7.9 to 17 min each on 16 vCPUs.", "PBEsol+U single point, 5 runs (14 atoms, 12 k-points, spin-polarised): 18 s to 1.8 min each on 4 vCPUs, summing to 3.8 min.", "PBEsol+U search for the lowest filling of the orbitals (14 atoms, 12 k-points, spin-polarised, light settings): 74 s on 4 vCPUs (AMD EPYC).", "Together these used 7.1 vCPU-hours."]}}